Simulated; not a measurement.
{"formula": "V2O5", "space_group": "C2/m", "property": "infrared spectrum", "method": {"name": "r²SCAN, from the harmonic vibrations at Γ and the Born charges", "program": "dft", "known_error": "In our tests of r²SCAN on 200 measured infrared and Raman lines of 41 crystals, half of the frequencies were within 1.6% and nine in ten within 7%, soft ones worst, but no intensity was compared with a measurement."}, "notes": ["By symmetry, the optical modes are 6Ag + 3Bg, seen in Raman spectra alone; and 3Au + 6Bu, seen in infrared spectra alone.", "Only a few kinds of bond are examined in naming a mode's motion, so it may also stretch others.", "The lines are at their harmonic, transverse frequencies. Stability away from Γ wasn't calculated. Intensities are areas, averaged over directions and for a mole of the formula as it's written. A relative one has the largest as 100, and is null where symmetry forbids the line. Brackets give the direction of the field that is absorbed. Only the main shares of the kinetic energy are given.", "The remaining notes are on the crystal's structure and ground state.", "In our tests on thirteen oxides of pentavalent V, the gap in r²SCAN was from 13% narrower than the measured one to 30% wider, and more often wider."], "caution": "The crystal's structure or ground state is in some doubt; see the notes after the results.", "structure": {"cell": {"a": 11.46, "b": 3.545, "c": 4.395, "beta": 90.1}, "sites": [["V", "4i", 0.1483, 0, 0.1108], ["O", "2a", 0, 0, 0], ["O", "4i", 0.1456, 0, 0.4688], ["O", "4i", 0.3186, 0, -0.0035]], "relaxed_in": "r²SCAN", "starting_structure": "a calculated one from the Open Quantum Materials Database"}, "values": {"infrared_active_lines": 9, "strongest_line_cm-1": 497, "its_intensity_km_per_mol": 3915, "total_intensity_km_per_mol": 11973, "highest_polar_longitudinal_frequency_cm-1": 1108, "lines": [{"frequency_cm-1": 153, "symmetry": "Bg", "relative_intensity": null, "raman_active": true, "kinetic_energy": "V 66%, O 34%"}, {"frequency_cm-1": 176, "symmetry": "Bu (⊥ b)", "relative_intensity": 0, "raman_active": false, "kinetic_energy": "O 97%"}, {"frequency_cm-1": 178, "symmetry": "Ag", "relative_intensity": null, "raman_active": true, "kinetic_energy": "O 57%, V 43%"}, {"frequency_cm-1": 222, "symmetry": "Au (∥ b)", "relative_intensity": 4, "raman_active": false, "kinetic_energy": "O 100%"}, {"frequency_cm-1": 261, "symmetry": "Ag", "relative_intensity": null, "raman_active": true, "kinetic_energy": "O 89%"}, {"frequency_cm-1": 287, "symmetry": "Au (∥ b)", "relative_intensity": 16, "raman_active": false, "kinetic_energy": "O 71%, V 29%"}, {"frequency_cm-1": 293, "symmetry": "Bg", "relative_intensity": null, "raman_active": true, "kinetic_energy": "O 69%, V 31%"}, {"frequency_cm-1": 333, "symmetry": "Ag", "relative_intensity": null, "raman_active": true, "kinetic_energy": "O 71%, V 29%"}, {"frequency_cm-1": 344, "symmetry": "Bu (⊥ b)", "relative_intensity": 28, "raman_active": false, "kinetic_energy": "O 92%"}, {"frequency_cm-1": 363, "symmetry": "Bu (⊥ b)", "relative_intensity": 29, "raman_active": false, "kinetic_energy": "O 70%, V 30%"}, {"frequency_cm-1": 433, "symmetry": "Bu (⊥ b)", "relative_intensity": 39, "raman_active": false, "kinetic_energy": "O 81%, V 19%"}, {"frequency_cm-1": 484, "symmetry": "Ag", "relative_intensity": null, "raman_active": true, "kinetic_energy": "V 71%, O 29%"}, {"frequency_cm-1": 497, "symmetry": "Au (∥ b)", "relative_intensity": 100, "raman_active": false, "kinetic_energy": "O 85%", "motion": "stretches V–O"}, {"frequency_cm-1": 534, "symmetry": "Ag", "relative_intensity": null, "raman_active": true, "kinetic_energy": "O 79%, V 21%"}, {"frequency_cm-1": 705, "symmetry": "Bg", "relative_intensity": null, "raman_active": true, "kinetic_energy": "O 97%", "motion": "stretches V–O"}, {"frequency_cm-1": 814, "symmetry": "Bu (⊥ b)", "relative_intensity": 63, "raman_active": false, "kinetic_energy": "O 94%", "motion": "stretches V–O"}, {"frequency_cm-1": 1028, "symmetry": "Bu (⊥ b)", "relative_intensity": 26, "raman_active": false, "kinetic_energy": "O 78%, V 22%", "motion": "stretches V–O"}, {"frequency_cm-1": 1053, "symmetry": "Ag", "relative_intensity": null, "raman_active": true, "kinetic_energy": "O 75%, V 25%", "motion": "stretches V–O"}]}, "ground_state": {"method": "r²SCAN", "program": "dft", "energy_above_hull_meV_per_atom": 13, "magnetic_order": "none"}, "notes_on_the_results": {"notes": ["The Born charges, as means over directions and each element's atoms, are 5.47 for V and −2.19 for O. A line's dipole needn't follow from the mean Born charges, since their principal values run from 3.54 to 6.70 for V and from −7.44 to −0.54 for O.", "The remaining notes are on the crystal's structure and ground state.", "The crystal lies 13 meV per atom above another structure of this formula, one from our own calculations in space group P4/n."]}, "run_times": {"this_property": ["r²SCAN DFPT Γ-point phonons, permittivity and Born charges with their ground state (7 atoms, 162 k-points, further k-points of its own for the field's response): 14 s on 16 vCPUs (AMD EPYC)."]}}